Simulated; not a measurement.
{"guest": "Sn", "face": "Mo₃Si(110)", "about": "Sn in place of Si, from the face inwards. That bears on whether it gathers at the face of a growing film of Mo3Si, or is buried in it. The face was cut from the crystal with a = 4.89 Å, with Si outermost.", "method": "Plane-wave PAW DFT in VASP 6.6.1, with its usual datasets at 450 eV. rev-vdW-DF2 made the structures, from the proposals of the learned potential PET-MAD. RPBE, BEEF-vdW and r²SCAN+rVV10 are single points on those, with all lengths scaled to each one's own lattice. The face is an ideal one, in a small cell with no other defect, and energies are electronic unless they say otherwise. The slab is Mo36Si16, 10.1 Å thick with its lowest 16 atoms held, in a cell of 0.68 nm² by 23.9 Å. Its k-mesh is 3×3 for structures and 4×4 shifted for energies, which are extrapolated from a Gaussian smearing of 0.2 eV, and have a dipole correction. The slab's runs have no spin, and each state was tested for a magnet from one start in rev-vdW-DF2. Against rev-vdW-DF2's, lengths are +0.8% in RPBE, +0.4% in BEEF-vdW, -0.2% in r²SCAN+rVV10. The guest is counted from solid α-Sn, and the atom that it replaces from solid Si, which needn't be in equilibrium with this compound.", "search": "One Si atom was replaced in each of 2 of its planes. At each site, PET-MAD relaxed 32 starts up to 1.5 Å off the site, and DFT the lowest one or two that stayed within 2.4 Å of it and left the other atoms on theirs. Any structure in which whole planes of the film had slid was set aside, even if lower, since these values are for the unfaulted film. The guest may be lower between the atoms, on top of the face, or where a neighbour has filled the site, none of which is sought here, and nor is any barrier.", "known_errors": ["Our check against measurements, mostly quoted ones, had only lone atoms in pure metals, with no halogen and only two on a lattice site. It added the interstitials' zero-point energies. For the deepest H's energy against the enthalpy of solution in the bulk, in 14 cases (H), rev-vdW-DF2 was off by a mean 0.11 eV (24% of their mean size), and by 21% in the changes between them, which met our mark. The first figure is 42% in RPBE, 52% in BEEF-vdW and 23% in r²SCAN+rVV10. For the face's state against the deepest, beside the enthalpy of segregation, in 15 cases (C, S, Si and H), rev-vdW-DF2 was off by a mean 0.29 eV (23% of their mean size), and by 56% in the changes between them, which missed our mark. The first figure is 25% in RPBE, 25% in BEEF-vdW and 30% in r²SCAN+rVV10. Those on a lattice site were off by 0.70 eV (50%) and 0.75 eV (79%), against measurements that we had marked beforehand as weak.", "In random samples, the differences between a case's states and tops moved by a mean 0.01 eV (1% of their mean size) and at most 0.10 eV, in 174 cases, with two more k-points each way in rev-vdW-DF2. Lone atoms' formation energies then moved by a mean 0.01 eV (1% of their mean size) and at most 0.14 eV, in 171 cases. The Bader charges' grid wasn't tested.", "Our DFT code, a second code with its own datasets, differed on the energies between states and tops by a mean 0.02 eV (1% of their mean size) and at most 0.14 eV, in 122 cases, and in r²SCAN+rVV10 by a mean 0.02 eV (1% of their mean size) and at most 0.15 eV, in 122 cases. It didn't repeat the formation energies.", "On lattice sites, a larger slab moved those differences in rev-vdW-DF2 by a mean 0.11 eV (13% of their mean size) and at most 0.53 eV, in 18 cases, and the formation energies by a mean 0.09 eV (5% of their mean size) and at most 0.59 eV, in 20 cases.", "Between the atoms, a larger slab moved those differences in rev-vdW-DF2 by a mean 0.08 eV (4% of their mean size) and at most 0.37 eV, in 9 cases, and the formation energies by a mean 0.05 eV (4% of their mean size) and at most 0.20 eV, in 9 cases.", "With three times the starts, on the same potential, 1 of 119 states and 1 of 15 tops were new or over 0.05 eV lower."], "sites": [{"site_under_the_outermost_atoms_Å": 0.0, "the_guest_lies": "in the site", "formation_energy_eV": {"rev-vdW-DF2": 0.11, "RPBE": 0.25, "BEEF-vdW": 0.15, "r²SCAN+rVV10": 0.18, "range": "0.14 eV, 81% of their mean size", "signs": "agree"}, "energy_over_that_at_3.2_Å_eV": {"rev-vdW-DF2": -1.58, "RPBE": -1.58, "BEEF-vdW": -1.66, "r²SCAN+rVV10": -1.56, "range": "0.10 eV, 6% of their mean size", "signs": "agree"}, "in_rev-vdW-DF2": {"move_off_the_site_Å": 0.46, "height_over_the_clean_face's_outermost_atoms_Å": 0.45, "nearest_neighbours_Å": {"Mo": [2.83, 2.83, 2.91, 2.92, 2.92, 2.96]}, "bader_charge_e": -0.17, "largest_move_of_a_film_atom_Å": 0.08, "it_and_its_neighbours_Å": "Sn 0.00 0.00 0.45; Mo -0.77 -2.52 -0.59; Mo 2.11 1.57 -0.59; Mo 0.79 -0.56 -2.30; Mo -0.71 2.00 -1.56; Mo -2.12 0.00 -1.56; Mo 2.26 -1.60 -0.59"}}, {"site_under_the_outermost_atoms_Å": 3.2, "the_guest_lies": "in the site", "formation_energy_eV": {"rev-vdW-DF2": 1.69, "RPBE": 1.83, "BEEF-vdW": 1.81, "r²SCAN+rVV10": 1.74, "range": "0.14 eV, 8% of their mean size", "signs": "agree"}, "in_rev-vdW-DF2": {"move_off_the_site_Å": 0.05, "height_over_the_clean_face's_outermost_atoms_Å": -3.18, "nearest_neighbours_Å": {"Mo": [2.73, 2.8, 2.8, 2.8, 2.8, 2.8, 2.82, 2.82, 2.82, 2.83, 2.83, 2.87]}, "bader_charge_e": -0.2, "largest_move_of_a_film_atom_Å": 0.14, "it_and_its_neighbours_Å": "Sn 0.00 0.00 -3.18; Mo -2.11 1.49 -2.30; Mo 2.17 -0.02 -1.42; Mo 0.74 -2.04 -1.42; Mo 2.16 -1.53 -4.10; Mo -0.74 -2.55 -4.08; Mo 2.15 1.55 -4.08; Mo 0.75 -0.53 -5.85; Mo -2.26 -1.47 -2.33; Mo 0.63 2.62 -2.33; Mo -0.74 2.04 -5.00; Mo -2.17 0.02 -5.00; Mo -0.70 0.50 -0.45"}}], "run_times": ["rev-vdW-DF2 single points on a crystal at several volumes in VASP, 3 runs (2 to 8 atoms): 395 to 710 s each on 16 vCPUs (AMD EPYC).", "RPBE single points on a crystal at several volumes in VASP, 3 runs (2 to 8 atoms): 23 to 120 s each on 16 vCPUs (AMD EPYC, Intel Xeon).", "BEEF-vdW single points on a crystal at several volumes in VASP, 3 runs (2 to 8 atoms): 395 to 517 s each on 16 vCPUs (AMD EPYC, Intel Xeon).", "r²SCAN+rVV10 single points on a crystal at several volumes in VASP, 3 runs (2 to 8 atoms): 303 to 455 s each on 16 vCPUs (AMD EPYC).", "a search with the learned potential PET-MAD, 3 runs (52 atoms): 36 to 50 s each on 16 vCPUs (AMD EPYC, Intel Xeon).", "rev-vdW-DF2 relaxation of a slab in VASP, with the learned potential PET-MAD choosing the steps, 4 runs (52 atoms): 652 to 1,158 s each on 16 vCPUs (AMD EPYC).", "rev-vdW-DF2 single point on a slab in VASP, with Bader's charges by critic2, 3 runs (52 atoms): 693 to 830 s each on 16 vCPUs (AMD EPYC).", "RPBE, BEEF-vdW and r²SCAN+rVV10 single points on a slab in VASP, 3 runs (52 atoms): 1,803 to 2,684 s each on 16 vCPUs (AMD EPYC, Intel Xeon).", "rev-vdW-DF2 test for spin in VASP, 3 runs (52 atoms): 1,137 to 2,242 s each on 16 vCPUs (AMD EPYC)."]}